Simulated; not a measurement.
{"formula": "Ba2Sr3GaAl5", "space_group": "P-6m2", "property": "orbital make-up of the electronic states", "method": {"name": "r²SCAN, with Löwdin's projections of the states", "program": "our DFT code", "known_error": "In our tests on 61 crystals, our DFT code and VASP agreed within 0.05 eV on a centre and 1 point on a share nine times in ten, but another choice of orbitals often changes a share by 10 to 60% of itself, and typically moves a centre by 0.1 eV, or by 0.3 for an early metal's d and 0.7 for a metal's p."}, "notes": ["Our DFT code projects the states on free atoms' orbitals, made orthogonal by Löwdin's method, and our own script averages over energy, so counts and shares are approximate.", "A shell's centre is the mean energy of the middle 80% of its filled states, over all its element's atoms, and its marks are the means around their 10% and 90% points. Its count includes its share of the bonds, so a formally empty shell has one too.", "Energies are from the Fermi level, and states are counted down to −17 eV. A shell may have gaps between its marks, so its centre is a mean and needn't be a level. Weight in a distant band can pull a mark far out, and the centre too.", "Densities of states are of both spins, and are converged to about 5%, except beside narrow peaks and in dips. Those at the Fermi level are averaged over about 0.1 eV, so beside a steep edge they take in its tail.", "The rest of the states lies in shells that aren't named, such as most elements' outer s, or in no orbital, as between the atoms. Most metals' empty p shells aren't projected on, so their neighbours' counts and shares take in part of that weight.", "The empty d shells of Ba and Sr are projected on for the shares, and not for the counts.", "The d shells of Ba and Sr are wide enough to take in part of the neighbours' states, so their weight at the Fermi level can be too high.", "These states are calculated without spin–orbit coupling, which would split Ba 5p."], "caution": "The crystal's structure or ground state is in some doubt; see the notes after the results.", "structure": {"cell": {"a": 5.89, "c": 10.946}, "sites": [["Ba", "2g", 0, 0, 0.1954], ["Sr", "1c", "1/3", "2/3", 0], ["Sr", "2i", "2/3", "1/3", 0.3265], ["Ga", "1e", "2/3", "1/3", 0], ["Al", "2h", "1/3", "2/3", 0.3134], ["Al", "3k", 0.1596, 0.8404, 0.5]], "relaxed_in": "r²SCAN", "starting_structure": "a calculated one from the Open Quantum Materials Database"}, "values": {"filled_shells": {"Ba 5p": {"electrons_per_atom": 5.9, "centre_eV": -14.2, "lower_mark_eV": -14.3, "upper_mark_eV": -14.1}, "Ga 4s": {"electrons_per_atom": 1.7, "centre_eV": -5.27, "lower_mark_eV": -5.6, "upper_mark_eV": -4.5}, "Ga 4p": {"electrons_per_atom": 3.3, "centre_eV": -0.56, "lower_mark_eV": -1.6, "upper_mark_eV": -0.1}, "Al 3p": {"electrons_per_atom": 2.6, "centre_eV": -2.32, "lower_mark_eV": -6.2, "upper_mark_eV": -0.5}}, "states_at_the_fermi_level_per_eV_per_atom": 0.63, "mean_states_per_eV_per_atom_in_ranges_from_the_fermi_level": {"−1.5 to 0 eV": 0.68, "−0.3 to 0 eV": 0.79, "0 to 0.3 eV": 0.51, "0 to 1.5 eV": 0.54}, "shares_at_the_fermi_level_percent": {"Ga 4p": 29, "Al 3p": 26, "Sr 4d": 22, "Ba 5d": 15, "the rest": 8}, "states_at_the_fermi_level_per_eV_per_atom_of_its_element": {"Ba 5d": 0.52, "Sr 4d": 0.51, "Ga 4s": 0.01, "Ga 4p": 2.01, "Al 3p": 0.36}}, "ground_state": {"method": "r²SCAN", "program": "our DFT code", "energy_above_hull_meV_per_atom": 21, "magnetic_order": "ferromagnetic", "kind_of_order_is_decided_in_this_method": false}, "notes_on_the_results": {"notes": ["Within 1.5 eV of the Fermi level the density of states, per eV and atom and averaged over about 0.1 eV, is highest (0.92) at −1.30 eV. It stays above half of that from −1.58 to −0.73 eV, which reaches beyond those 1.5 eV. Within 1.5 eV of the Fermi level it is lowest (0.19) at +0.45 eV.", "The remaining notes are on the crystal's structure and ground state.", "The magnetic order is undecided, since the lowest states are too close to rank with confidence. DFT often gives a metal weak moments that the real one lacks, so this one's may not be real."]}, "run_times": {"this_property": ["Our DFT code, r²SCAN single point with density of states, 4 runs (11 atoms, 1,014-point k-mesh for the density of states, spin-polarised): from 62 s (196 k-points) to 88 s (605 k-points) on 16 vCPUs (AMD EPYC), summing to 5.0 min.", "Of these, the runs added for the analysis of the shells (methods run: r²SCAN) used 40 vCPU-minutes.", "Of these, the runs added for the analysis of the Fermi level (methods run: r²SCAN) used 41 vCPU-minutes.", "A calculation may also rest on runs that weren't added for it."]}}